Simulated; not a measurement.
{"material": "amorphous Hf₀.₈Mg₀.₂O₁.₁N₀.₄₇ on GaN", "family": "amorphous insulators on GaN and silicon carbide", "design": {"channel": "GaN", "host": "Hf", "guest": "Mg", "share": 0.2, "nitrogen": 0.3}, "what": "one periodic stack of amorphous Hf₀.₈Mg₀.₂O₁.₁N₀.₄₇ and GaN(0001), with two interfaces", "formula": "Ga120Hf36Mg9H18N144O54", "method": "Quenched from the melt with the learned potential PET-MAD, and partly relaxed in r²SCAN with the channel's inner planes held. The barriers use this stack's line-up, HSE06 edges for the channel, and dielectric-dependent PBE0 edges for the vibrating glass. The channel is two mirrored halves, whose backs are capped with hydrogen and face each other across a gap.", "check_against_measurements": {"summary": "Barriers for holes were compared with 18 photoemission values from three groups, mostly of simple oxides on GaN. A change of insulator within one group's values was 0.63 eV off, against 1.03 eV for predicting no change, but among the metal oxides alone it was hardly better than predicting no change. Barriers for electrons failed the same check (1.6 eV off, no better than no change), and oxynitrides, the interface's own dipole and the other properties are unchecked.", "properties": {"barrier for holes": {"bar": "missed, with an error in a change of 0.63 eV, where 0.5 was allowed and predicting no change gives 1.03", "least_change_taken_as_resolved": "0.65 eV"}}, "failed": {"barrier for electrons": "an error in a change of 1.63 eV, against a bar of 0.50 and 1.60 for predicting no change"}}, "known_limit": "Against 12 measured cases on GaN and SiC, ten of this method's conduction edges were within about 0.8 eV, as often high as low. MgO's was about 3 eV too low, and that of an oxide of Al and Ti 1.5 eV too high. So a change in the barrier for electrons between insulators was no better than predicting none.", "caveats": ["By our own rule, a cell is partly crystallised if its cations' strongest Bragg peak is over half a perfect crystal's. Glassy ones have 0.15 to 0.4 of it, and some lie between.", "The hybrid's gaps of these glasses can miss those of real films by about 2 eV either way. Silica's is 9.9 eV against a measured 8.9 (Afanas'ev and Stesmans, 2000), and MgO's barriers on GaN are 2.3 eV for holes and 0.1 for electrons, against a measured 1.2 and 2.8 (Supardan and colleagues, 2019)."], "against_photoemission": "This very pair wasn't compared. In the check's HfO₂ on GaN, the barrier for holes is 0.31 eV above the median of 2 series of measurements (whose values span 1.3 eV). Nitrogen moves the valence edge, and this design may miss by another amount.", "quench_ps": 13.8, "partly_crystallised": false, "strongest_bragg_peak_of_the_cations": 0.316, "barriers_ev": {"electrons": 1.953, "holes": -0.622}, "r2scan_gap_at_one_k_point_ev": 0.926, "largest_force_left_ev_angstrom": 0.091, "structure_from_learned_potential": {"lattice_angstrom": [[9.567, 5.524, 0.0], [-9.567, 5.524, 0.0], [0.0, 0.0, 46.852]], "sites_fractional": [["Ga", 0.9977, 0.4974, 0.5958], ["Ga", 0.1659, 0.8342, 0.5973], ["Ga", 0.9969, 0.995, 0.599], ["Ga", 0.1663, 0.3291, 0.5969], ["Ga", 0.3325, 0.6655, 0.5984], ["Ga", 0.3301, 0.1636, 0.5995], ["Ga", 0.4949, 0.4966, 0.5994], ["Ga", 0.6662, 0.8334, 0.5987], ["Ga", 0.4991, 0.0003, 0.5995], ["Ga", 0.665, 0.3309, 0.5998], ["Ga", 0.8335, 0.665, 0.6], ["Ga", 0.8297, 0.1607, 0.5963], ["N", 0.166, 0.6656, 0.5849], ["N", 0.3348, 0.0003, 0.585], ["N", 0.1645, 0.1615, 0.5846], ["N", 0.3316, 0.4992, 0.5845], ["N", 0.4998, 0.8341, 0.5858], ["N", 0.4988, 0.3321, 0.5862], ["N", 0.6649, 0.6644, 0.5869], ["N", 0.8315, 0.9957, 0.5843], ["N", 0.6648, 0.1664, 0.5851], ["N", 0.829, 0.4973, 0.5855], ["N", 0.9965, 0.8273, 0.5844], ["N", 0.9978, 0.3294, 0.5846], ["Ga", 0.1673, 0.6671, 0.543], ["Ga", 0.334, 0.0005, 0.5433], ["Ga", 0.1664, 0.1654, 0.5432], ["Ga", 0.3334, 0.5002, 0.543], ["Ga", 0.5002, 0.8339, 0.5436], ["Ga", 0.4998, 0.3331, 0.5439], ["Ga", 0.6666, 0.6663, 0.544], ["Ga", 0.8334, 0.999, 0.5429], ["Ga", 0.666, 0.1668, 0.5433], ["Ga", 0.832, 0.4999, 0.5434], ["Ga", 0.9992, 0.8323, 0.5432], ["Ga", 0.0, 0.3326, 0.5428], ["N", 0.0, 0.5, 0.5298], ["N", 0.1667, 0.8333, 0.5298], ["N", 0.0, 0.0, 0.5298], ["N", 0.1667, 0.3333, 0.5298], ["N", 0.3333, 0.6667, 0.5298], ["N", 0.3333, 0.1667, 0.5298], ["N", 0.5, 0.5, 0.5298], ["N", 0.6667, 0.8333, 0.5298], ["N", 0.5, 0.0, 0.5298], ["N", 0.6667, 0.3333, 0.5298], ["N", 0.8333, 0.6667, 0.5298], ["N", 0.8333, 0.1667, 0.5298], ["Ga", 0.0, 0.5, 0.488], ["Ga", 0.1667, 0.8333, 0.488], ["Ga", 0.0, 0.0, 0.488], ["Ga", 0.1667, 0.3333, 0.488], ["Ga", 0.3333, 0.6667, 0.488], ["Ga", 0.3333, 0.1667, 0.488], ["Ga", 0.5, 0.5, 0.488], ["Ga", 0.6667, 0.8333, 0.488], ["Ga", 0.5, 0.0, 0.488], ["Ga", 0.6667, 0.3333, 0.488], ["Ga", 0.8333, 0.6667, 0.488], ["Ga", 0.8333, 0.1667, 0.488], ["N", 0.1667, 0.6667, 0.4743], ["N", 0.3333, 1.0, 0.4743], ["N", 0.1667, 0.1667, 0.4743], ["N", 0.3333, 0.5, 0.4743], ["N", 0.5, 0.8333, 0.4743], ["N", 0.5, 0.3333, 0.4743], ["N", 0.6667, 0.6667, 0.4743], ["N", 0.8333, 1.0, 0.4743], ["N", 0.6667, 0.1667, 0.4743], ["N", 0.8333, 0.5, 0.4743], ["N", 0.0, 0.8333, 0.4743], ["N", 1.0, 0.3333, 0.4743], ["Ga", 0.1667, 0.6667, 0.4326], ["Ga", 0.3333, 1.0, 0.4326], ["Ga", 0.1667, 0.1667, 0.4326], ["Ga", 0.3333, 0.5, 0.4326], ["Ga", 0.5, 0.8333, 0.4326], ["Ga", 0.5, 0.3333, 0.4326], ["Ga", 0.6667, 0.6667, 0.4326], ["Ga", 0.8333, 1.0, 0.4326], ["Ga", 0.6667, 0.1667, 0.4326], ["Ga", 0.8333, 0.5, 0.4326], ["Ga", 0.0, 0.8333, 0.4326], ["Ga", 1.0, 0.3333, 0.4326], ["N", 0.0, 0.5, 0.4189], ["N", 0.1667, 0.8333, 0.4189], ["N", 0.0, 0.0, 0.4189], ["N", 0.1667, 0.3333, 0.4189], ["N", 0.3333, 0.6667, 0.4189], ["N", 0.3333, 0.1667, 0.4189], ["N", 0.5, 0.5, 0.4189], ["N", 0.6667, 0.8333, 0.4189], ["N", 0.5, 0.0, 0.4189], ["N", 0.6667, 0.3333, 0.4189], ["N", 0.8333, 0.6667, 0.4189], ["N", 0.8333, 0.1667, 0.4189], ["Ga", 0.0, 0.5, 0.3771], ["Ga", 0.1667, 0.8333, 0.3771], ["Ga", 0.0, 0.0, 0.3771], ["Ga", 0.1667, 0.3333, 0.3771], ["Ga", 0.3333, 0.6667, 0.3771], ["Ga", 0.3333, 0.1667, 0.3771], ["Ga", 0.5, 0.5, 0.3771], ["Ga", 0.6667, 0.8333, 0.3771], ["Ga", 0.5, 0.0, 0.3771], ["Ga", 0.6667, 0.3333, 0.3771], ["Ga", 0.8333, 0.6667, 0.3771], ["Ga", 0.8333, 0.1667, 0.3771], ["N", 0.1667, 0.6667, 0.3635], ["N", 0.3333, 1.0, 0.3635], ["N", 0.1667, 0.1667, 0.3635], ["N", 0.3333, 0.5, 0.3635], ["N", 0.5, 0.8333, 0.3635], ["N", 0.5, 0.3333, 0.3635], ["N", 0.6667, 0.6667, 0.3635], ["N", 0.8333, 1.0, 0.3635], ["N", 0.6667, 0.1667, 0.3635], ["N", 0.8333, 0.5, 0.3635], ["N", 0.0, 0.8333, 0.3635], ["N", 1.0, 0.3333, 0.3635], ["H", 0.3333, 1.0, 0.3417], ["H", 0.1667, 0.1667, 0.3417], ["H", 0.3333, 0.5, 0.3417], ["H", 0.5, 0.8333, 0.3417], ["H", 0.6667, 0.6667, 0.3417], ["H", 0.6667, 0.1667, 0.3417], ["H", 0.8333, 0.5, 0.3417], ["H", 0.0, 0.8333, 0.3417], ["H", 1.0, 0.3333, 0.3417], ["Ga", 0.007, 0.5043, 0.9991], ["Ga", 0.1677, 0.8355, 0.0007], ["Ga", 0.0038, 0.0026, 0.0013], ["Ga", 0.168, 0.3407, 0.9994], ["Ga", 0.3402, 0.6739, 0.0001], ["Ga", 0.3348, 0.1687, 0.0074], ["Ga", 0.5091, 0.5112, 0.0002], ["Ga", 0.6706, 0.8386, 0.0011], ["Ga", 0.5049, 0.0019, 0.9993], ["Ga", 0.6724, 0.3365, 0.0067], ["Ga", 0.8374, 0.6748, 0.9973], ["Ga", 0.8403, 0.177, 0.9988], ["N", 0.17, 0.67, 0.0141], ["N", 0.3371, 0.0027, 0.0136], ["N", 0.1703, 0.1736, 0.0136], ["N", 0.3388, 0.5035, 0.0135], ["N", 0.5052, 0.8385, 0.0148], ["N", 0.5041, 0.3383, 0.0128], ["N", 0.674, 0.6729, 0.014], ["N", 0.8377, 0.0076, 0.0137], ["N", 0.6702, 0.1697, 0.0139], ["N", 0.8382, 0.5065, 0.0119], ["N", 0.0019, 0.8352, 0.0142], ["N", 0.0045, 0.3399, 0.0144], ["Ga", 0.1673, 0.6665, 0.0555], ["Ga", 0.3338, 0.9979, 0.0562], ["Ga", 0.1648, 0.1677, 0.0563], ["Ga", 0.3336, 0.5008, 0.0552], ["Ga", 0.5006, 0.8332, 0.0558], ["Ga", 0.5008, 0.3357, 0.057], ["Ga", 0.6684, 0.6683, 0.0555], ["Ga", 0.8334, 0.0009, 0.0553], ["Ga", 0.6674, 0.1649, 0.0561], ["Ga", 0.8369, 0.5037, 0.0555], ["Ga", 0.9998, 0.8331, 0.0555], ["Ga", 0.0004, 0.3342, 0.0555], ["N", 0.0, 0.5, 0.0691], ["N", 0.1667, 0.8333, 0.0691], ["N", 0.0, 0.0, 0.0691], ["N", 0.1667, 0.3333, 0.0691], ["N", 0.3333, 0.6667, 0.0691], ["N", 0.3333, 0.1667, 0.0691], ["N", 0.5, 0.5, 0.0691], ["N", 0.6667, 0.8333, 0.0691], ["N", 0.5, 0.0, 0.0691], ["N", 0.6667, 0.3333, 0.0691], ["N", 0.8333, 0.6667, 0.0691], ["N", 0.8333, 0.1667, 0.0691], ["Ga", 0.0, 0.5, 0.1109], ["Ga", 0.1667, 0.8333, 0.1109], ["Ga", 0.0, 0.0, 0.1109], ["Ga", 0.1667, 0.3333, 0.1109], ["Ga", 0.3333, 0.6667, 0.1109], ["Ga", 0.3333, 0.1667, 0.1109], ["Ga", 0.5, 0.5, 0.1109], ["Ga", 0.6667, 0.8333, 0.1109], ["Ga", 0.5, 0.0, 0.1109], ["Ga", 0.6667, 0.3333, 0.1109], ["Ga", 0.8333, 0.6667, 0.1109], ["Ga", 0.8333, 0.1667, 0.1109], ["N", 0.1667, 0.6667, 0.1245], ["N", 0.3333, 1.0, 0.1245], ["N", 0.1667, 0.1667, 0.1245], ["N", 0.3333, 0.5, 0.1245], ["N", 0.5, 0.8333, 0.1245], ["N", 0.5, 0.3333, 0.1245], ["N", 0.6667, 0.6667, 0.1245], ["N", 0.8333, 1.0, 0.1245], ["N", 0.6667, 0.1667, 0.1245], ["N", 0.8333, 0.5, 0.1245], ["N", 0.0, 0.8333, 0.1245], ["N", 1.0, 0.3333, 0.1245], ["Ga", 0.1667, 0.6667, 0.1663], ["Ga", 0.3333, 1.0, 0.1663], ["Ga", 0.1667, 0.1667, 0.1663], ["Ga", 0.3333, 0.5, 0.1663], ["Ga", 0.5, 0.8333, 0.1663], ["Ga", 0.5, 0.3333, 0.1663], ["Ga", 0.6667, 0.6667, 0.1663], ["Ga", 0.8333, 1.0, 0.1663], ["Ga", 0.6667, 0.1667, 0.1663], ["Ga", 0.8333, 0.5, 0.1663], ["Ga", 0.0, 0.8333, 0.1663], ["Ga", 1.0, 0.3333, 0.1663], ["N", 0.0, 0.5, 0.18], ["N", 0.1667, 0.8333, 0.18], ["N", 0.0, 0.0, 0.18], ["N", 0.1667, 0.3333, 0.18], ["N", 0.3333, 0.6667, 0.18], ["N", 0.3333, 0.1667, 0.18], ["N", 0.5, 0.5, 0.18], ["N", 0.6667, 0.8333, 0.18], ["N", 0.5, 0.0, 0.18], ["N", 0.6667, 0.3333, 0.18], ["N", 0.8333, 0.6667, 0.18], ["N", 0.8333, 0.1667, 0.18], ["Ga", 0.0, 0.5, 0.2217], ["Ga", 0.1667, 0.8333, 0.2217], ["Ga", 0.0, 0.0, 0.2217], ["Ga", 0.1667, 0.3333, 0.2217], ["Ga", 0.3333, 0.6667, 0.2217], ["Ga", 0.3333, 0.1667, 0.2217], ["Ga", 0.5, 0.5, 0.2217], ["Ga", 0.6667, 0.8333, 0.2217], ["Ga", 0.5, 0.0, 0.2217], ["Ga", 0.6667, 0.3333, 0.2217], ["Ga", 0.8333, 0.6667, 0.2217], ["Ga", 0.8333, 0.1667, 0.2217], ["N", 0.1667, 0.6667, 0.2354], ["N", 0.3333, 1.0, 0.2354], ["N", 0.1667, 0.1667, 0.2354], ["N", 0.3333, 0.5, 0.2354], ["N", 0.5, 0.8333, 0.2354], ["N", 0.5, 0.3333, 0.2354], ["N", 0.6667, 0.6667, 0.2354], ["N", 0.8333, 1.0, 0.2354], ["N", 0.6667, 0.1667, 0.2354], ["N", 0.8333, 0.5, 0.2354], ["N", 0.0, 0.8333, 0.2354], ["N", 1.0, 0.3333, 0.2354], ["H", 0.3333, 1.0, 0.2572], ["H", 0.1667, 0.1667, 0.2572], ["H", 0.3333, 0.5, 0.2572], ["H", 0.5, 0.8333, 0.2572], ["H", 0.6667, 0.6667, 0.2572], ["H", 0.6667, 0.1667, 0.2572], ["H", 0.8333, 0.5, 0.2572], ["H", 0.0, 0.8333, 0.2572], ["H", 1.0, 0.3333, 0.2572], ["O", 0.1864, 0.0727, 0.7454], ["Hf", 0.8351, 0.0749, 0.7754], ["N", 0.668, 0.6302, 0.8045], ["Hf", 0.3439, 0.739, 0.766], ["N", 0.3512, 0.6875, 0.9604], ["N", 0.7572, 0.458, 0.7069], ["N", 0.4191, 0.7352, 0.8062], ["O", 0.3311, 0.6739, 0.6381], ["O", 0.1726, 0.3615, 0.9603], ["O", 0.1546, 0.1475, 0.6851], ["Hf", 0.8413, 0.4914, 0.6635], ["O", 0.1206, 0.3701, 0.8457], ["N", 0.5047, 0.6738, 0.9142], ["N", 0.8155, 0.3426, 0.8207], ["O", 0.6766, 0.543, 0.9001], ["O", 0.82, 0.6432, 0.6414], ["Mg", 0.9498, 0.8405, 0.8424], ["O", 0.6626, 0.8378, 0.6398], ["O", 0.1755, 0.8387, 0.6367], ["O", 0.025, 0.6443, 0.6803], ["Mg", 0.4097, 0.19, 0.8312], ["Hf", 0.8242, 0.7317, 0.7704], ["Hf", 0.9955, 0.3496, 0.9314], ["O", 0.7039, 0.9852, 0.9129], ["Hf", 0.1884, 0.688, 0.9403], ["O", 0.6249, 0.1177, 0.6953], ["Mg", 0.016, 0.8538, 0.9384], ["Hf", 0.1419, 0.9355, 0.7775], ["Hf", 0.4869, 0.4528, 0.8748], ["Hf", 0.6891, 0.6803, 0.9296], ["Mg", 0.2692, 0.2597, 0.7645], ["N", 0.2803, 0.87, 0.7831], ["Hf", 0.2072, 0.8626, 0.8858], ["O", 0.4559, 0.3781, 0.7474], ["Hf", 0.1866, 0.457, 0.7246], ["O", 0.5255, 0.8721, 0.743], ["Hf", 0.6132, 0.7589, 0.8249], ["N", 0.75, 0.8209, 0.8564], ["O", 0.5278, 0.03, 0.6397], ["N", 0.8473, 0.9411, 0.7467], ["O", 0.012, 0.1957, 0.7945], ["O", 0.9145, 0.4044, 0.8983], ["Hf", 0.8254, 0.8162, 0.6632], ["Hf", 0.3548, 0.4975, 0.9398], ["O", 0.1952, 0.0131, 0.9065], ["O", 0.5154, 0.9992, 0.9613], ["O", 0.9917, 0.8778, 0.6918], ["O", 0.1046, 0.2553, 0.734], ["Hf", 0.5198, 0.8653, 0.9345], ["N", 0.4393, 0.5861, 0.8533], ["O", 0.529, 0.5279, 0.9608], ["O", 0.3077, 0.3984, 0.8006], ["N", 0.4789, 0.0506, 0.8369], ["N", 0.0057, 0.7827, 0.7487], ["Hf", 0.6642, 0.8164, 0.7221], ["Hf", 0.0403, 0.6594, 0.7225], ["O", 0.1555, 0.8262, 0.9617], ["Hf", 0.6826, 0.0183, 0.6624], ["O", 0.2496, 0.6918, 0.8538], ["O", 0.0081, 0.0017, 0.9624], ["N", 0.9821, 0.9543, 0.6377], ["Hf", 0.1789, 0.1742, 0.8923], ["Hf", 0.4627, 0.642, 0.6645], ["Mg", 0.9374, 0.3439, 0.8592], ["O", 0.195, 0.5228, 0.9139], ["O", 0.3303, 0.552, 0.7536], ["Hf", 0.0327, 0.0439, 0.7201], ["O", 0.6823, 0.8488, 0.9609], ["Hf", 0.1503, 0.9793, 0.6601], ["N", 0.6486, 0.6546, 0.7449], ["Hf", 0.5861, 0.4879, 0.7151], ["Hf", 0.4913, 0.1763, 0.6638], ["O", 0.0477, 0.7197, 0.9082], ["Hf", 0.4177, 0.908, 0.7094], ["Hf", 0.8364, 0.9913, 0.8782], ["O", 0.8293, 0.1494, 0.6362], ["O", 0.3095, 0.255, 0.8567], ["Mg", 0.993, 0.3177, 0.6493], ["N", 0.3072, 0.4856, 0.6888], ["N", 0.0324, 0.0653, 0.8589], ["O", 0.835, 0.6869, 0.9582], ["O", 0.2458, 0.1308, 0.8018], ["N", 0.638, 0.6694, 0.6884], ["N", 0.2503, 0.7321, 0.7235], ["N", 0.7033, 0.9766, 0.8071], ["Hf", 0.6844, 0.1266, 0.8291], ["O", 0.3365, 0.0058, 0.6871], ["O", 0.5127, 0.8353, 0.6856], ["Hf", 0.8585, 0.0284, 0.9429], ["O", 0.4712, 0.3247, 0.6858], ["O", 0.5722, 0.3784, 0.8444], ["O", 0.1568, 0.3194, 0.6364], ["O", 0.7976, 0.1404, 0.8624], ["O", 0.965, 0.8704, 0.8008], ["O", 0.4588, 0.4921, 0.6386], ["Hf", 0.3299, 0.8599, 0.8244], ["Hf", 0.138, 0.2052, 0.8266], ["N", 0.8626, 0.2002, 0.9594], ["N", 0.3463, 0.8194, 0.9076], ["Mg", 0.491, 0.5303, 0.7744], ["O", 0.8988, 0.3357, 0.682], ["O", 0.801, 0.9673, 0.6895], ["N", 0.3273, 0.1598, 0.6402], ["O", 0.1697, 0.8811, 0.8453], ["O", 0.796, 0.2256, 0.7599], ["O", 0.005, 0.1746, 0.9123], ["O", 0.8604, 0.8662, 0.9151], ["Hf", 0.2715, 0.5337, 0.8218], ["O", 0.8465, 0.5469, 0.7824], ["Hf", 0.2983, 0.3186, 0.6638], ["Hf", 0.3463, 0.6462, 0.8855], ["Hf", 0.9334, 0.4258, 0.783], ["O", 0.9951, 0.491, 0.6358], ["O", 0.1309, 0.548, 0.7943], ["Mg", 0.8675, 0.5577, 0.8912], ["Mg", 0.1609, 0.6685, 0.6508], ["Hf", 0.8063, 0.3115, 0.7183], ["N", 0.9987, 0.4644, 0.7371], ["Hf", 0.7489, 0.5055, 0.8232], ["N", 0.3406, 0.3666, 0.9073], ["O", 0.023, 0.5119, 0.959], ["O", 0.6701, 0.3314, 0.6411], ["O", 0.8801, 0.6287, 0.8515]]}, "structure_after_r2scan": {"lattice_angstrom": [[9.567, 5.524, 0.0], [-9.567, 5.524, 0.0], [0.0, 0.0, 46.852]], "sites_fractional": [["Ga", 0.9962, 0.4959, 0.5961], ["Ga", 0.1644, 0.8325, 0.597], ["Ga", 0.9952, 0.9941, 0.5991], ["Ga", 0.165, 0.3277, 0.5976], ["Ga", 0.3312, 0.6645, 0.5982], ["Ga", 0.3283, 0.1629, 0.5999], ["Ga", 0.4926, 0.4951, 0.6002], ["Ga", 0.6644, 0.8325, 0.5985], ["Ga", 0.4977, 0.9998, 0.5994], ["Ga", 0.6636, 0.3301, 0.5999], ["Ga", 0.8322, 0.664, 0.6], ["Ga", 0.8283, 0.16, 0.5967], ["N", 0.1644, 0.664, 0.5845], ["N", 0.3333, 0.9995, 0.5849], ["N", 0.163, 0.1609, 0.5845], ["N", 0.3298, 0.4975, 0.5846], ["N", 0.4982, 0.8334, 0.5854], ["N", 0.4977, 0.3316, 0.5862], ["N", 0.663, 0.6628, 0.5868], ["N", 0.8298, 0.9953, 0.5841], ["N", 0.6639, 0.1661, 0.5849], ["N", 0.8281, 0.4966, 0.5854], ["N", 0.9953, 0.8262, 0.5841], ["N", 0.997, 0.3285, 0.5846], ["Ga", 0.1669, 0.6669, 0.5431], ["Ga", 0.3339, 0.0006, 0.5436], ["Ga", 0.1663, 0.1655, 0.5435], ["Ga", 0.3331, 0.4997, 0.5434], ["Ga", 0.5, 0.834, 0.5437], ["Ga", 0.4996, 0.3331, 0.5443], ["Ga", 0.6663, 0.6659, 0.5443], ["Ga", 0.8333, 0.9991, 0.5431], ["Ga", 0.6659, 0.1669, 0.5435], ["Ga", 0.8319, 0.4998, 0.5436], ["Ga", 0.999, 0.8322, 0.5433], ["Ga", 0.0, 0.3324, 0.5431], ["N", 0.0, 0.5, 0.5298], ["N", 0.1667, 0.8333, 0.5298], ["N", 0.0, 0.0, 0.5298], ["N", 0.1667, 0.3333, 0.5298], ["N", 0.3333, 0.6667, 0.5298], ["N", 0.3333, 0.1667, 0.5298], ["N", 0.5, 0.5, 0.5298], ["N", 0.6667, 0.8333, 0.5298], ["N", 0.5, 0.0, 0.5298], ["N", 0.6667, 0.3333, 0.5298], ["N", 0.8333, 0.6667, 0.5298], ["N", 0.8333, 0.1667, 0.5298], ["Ga", 0.0, 0.5, 0.488], ["Ga", 0.1667, 0.8333, 0.488], ["Ga", 0.0, 0.0, 0.488], ["Ga", 0.1667, 0.3333, 0.488], ["Ga", 0.3333, 0.6667, 0.488], ["Ga", 0.3333, 0.1667, 0.488], ["Ga", 0.5, 0.5, 0.488], ["Ga", 0.6667, 0.8333, 0.488], ["Ga", 0.5, 0.0, 0.488], ["Ga", 0.6667, 0.3333, 0.488], ["Ga", 0.8333, 0.6667, 0.488], ["Ga", 0.8333, 0.1667, 0.488], ["N", 0.1667, 0.6667, 0.4743], ["N", 0.3333, 1.0, 0.4743], ["N", 0.1667, 0.1667, 0.4743], ["N", 0.3333, 0.5, 0.4743], ["N", 0.5, 0.8333, 0.4743], ["N", 0.5, 0.3333, 0.4743], ["N", 0.6667, 0.6667, 0.4743], ["N", 0.8333, 1.0, 0.4743], ["N", 0.6667, 0.1667, 0.4743], ["N", 0.8333, 0.5, 0.4743], ["N", 0.0, 0.8333, 0.4743], ["N", 1.0, 0.3333, 0.4743], ["Ga", 0.1667, 0.6667, 0.4326], ["Ga", 0.3333, 1.0, 0.4326], ["Ga", 0.1667, 0.1667, 0.4326], ["Ga", 0.3333, 0.5, 0.4326], ["Ga", 0.5, 0.8333, 0.4326], ["Ga", 0.5, 0.3333, 0.4326], ["Ga", 0.6667, 0.6667, 0.4326], ["Ga", 0.8333, 1.0, 0.4326], ["Ga", 0.6667, 0.1667, 0.4326], ["Ga", 0.8333, 0.5, 0.4326], ["Ga", 0.0, 0.8333, 0.4326], ["Ga", 1.0, 0.3333, 0.4326], ["N", 0.0, 0.5, 0.4189], ["N", 0.1667, 0.8333, 0.4189], ["N", 0.0, 0.0, 0.4189], ["N", 0.1667, 0.3333, 0.4189], ["N", 0.3333, 0.6667, 0.4189], ["N", 0.3333, 0.1667, 0.4189], ["N", 0.5, 0.5, 0.4189], ["N", 0.6667, 0.8333, 0.4189], ["N", 0.5, 0.0, 0.4189], ["N", 0.6667, 0.3333, 0.4189], ["N", 0.8333, 0.6667, 0.4189], ["N", 0.8333, 0.1667, 0.4189], ["Ga", 0.0, 0.5, 0.3771], ["Ga", 0.1667, 0.8333, 0.3771], ["Ga", 0.0, 0.0, 0.3771], ["Ga", 0.1667, 0.3333, 0.3771], ["Ga", 0.3333, 0.6667, 0.3771], ["Ga", 0.3333, 0.1667, 0.3771], ["Ga", 0.5, 0.5, 0.3771], ["Ga", 0.6667, 0.8333, 0.3771], ["Ga", 0.5, 0.0, 0.3771], ["Ga", 0.6667, 0.3333, 0.3771], ["Ga", 0.8333, 0.6667, 0.3771], ["Ga", 0.8333, 0.1667, 0.3771], ["N", 0.1667, 0.6667, 0.3635], ["N", 0.3333, 1.0, 0.3635], ["N", 0.1667, 0.1667, 0.3635], ["N", 0.3333, 0.5, 0.3635], ["N", 0.5, 0.8333, 0.3635], ["N", 0.5, 0.3333, 0.3635], ["N", 0.6667, 0.6667, 0.3635], ["N", 0.8333, 1.0, 0.3635], ["N", 0.6667, 0.1667, 0.3635], ["N", 0.8333, 0.5, 0.3635], ["N", 0.0, 0.8333, 0.3635], ["N", 1.0, 0.3333, 0.3635], ["H", 0.3333, 1.0, 0.3417], ["H", 0.1667, 0.1667, 0.3417], ["H", 0.3333, 0.5, 0.3417], ["H", 0.5, 0.8333, 0.3417], ["H", 0.6667, 0.6667, 0.3417], ["H", 0.6667, 0.1667, 0.3417], ["H", 0.8333, 0.5, 0.3417], ["H", 0.0, 0.8333, 0.3417], ["H", 1.0, 0.3333, 0.3417], ["Ga", 0.0055, 0.5021, 0.9988], ["Ga", 0.1658, 0.8336, 0.0004], ["Ga", 0.0025, 0.0007, 0.0007], ["Ga", 0.167, 0.3392, 0.9994], ["Ga", 0.3391, 0.6729, 0.9996], ["Ga", 0.3336, 0.1671, 0.0066], ["Ga", 0.5078, 0.5099, 1.0], ["Ga", 0.6692, 0.837, 0.0007], ["Ga", 0.5039, 0.0002, 0.9988], ["Ga", 0.6716, 0.335, 0.0059], ["Ga", 0.8363, 0.6734, 0.997], ["Ga", 0.8395, 0.1753, 0.9982], ["N", 0.1683, 0.6685, 0.0141], ["N", 0.336, 0.0014, 0.0135], ["N", 0.1693, 0.1718, 0.0137], ["N", 0.3381, 0.5024, 0.0137], ["N", 0.5046, 0.8375, 0.0148], ["N", 0.5032, 0.3367, 0.0129], ["N", 0.6727, 0.6714, 0.014], ["N", 0.8369, 0.0058, 0.0137], ["N", 0.6691, 0.1684, 0.0139], ["N", 0.8372, 0.505, 0.0121], ["N", 0.0007, 0.834, 0.0142], ["N", 0.0033, 0.3386, 0.0144], ["Ga", 0.1671, 0.6663, 0.0551], ["Ga", 0.3336, 0.9977, 0.0558], ["Ga", 0.1647, 0.1675, 0.0559], ["Ga", 0.3335, 0.5007, 0.0549], ["Ga", 0.5005, 0.8331, 0.0555], ["Ga", 0.5007, 0.3355, 0.0565], ["Ga", 0.6684, 0.6683, 0.0552], ["Ga", 0.8332, 0.0008, 0.055], ["Ga", 0.6673, 0.1647, 0.0556], ["Ga", 0.8367, 0.5035, 0.0551], ["Ga", 0.9996, 0.8329, 0.0552], ["Ga", 0.0002, 0.334, 0.0552], ["N", 0.0, 0.5, 0.0691], ["N", 0.1667, 0.8333, 0.0691], ["N", 0.0, 0.0, 0.0691], ["N", 0.1667, 0.3333, 0.0691], ["N", 0.3333, 0.6667, 0.0691], ["N", 0.3333, 0.1667, 0.0691], ["N", 0.5, 0.5, 0.0691], ["N", 0.6667, 0.8333, 0.0691], ["N", 0.5, 0.0, 0.0691], ["N", 0.6667, 0.3333, 0.0691], ["N", 0.8333, 0.6667, 0.0691], ["N", 0.8333, 0.1667, 0.0691], ["Ga", 0.0, 0.5, 0.1109], ["Ga", 0.1667, 0.8333, 0.1109], ["Ga", 0.0, 0.0, 0.1109], ["Ga", 0.1667, 0.3333, 0.1109], ["Ga", 0.3333, 0.6667, 0.1109], ["Ga", 0.3333, 0.1667, 0.1109], ["Ga", 0.5, 0.5, 0.1109], ["Ga", 0.6667, 0.8333, 0.1109], ["Ga", 0.5, 0.0, 0.1109], ["Ga", 0.6667, 0.3333, 0.1109], ["Ga", 0.8333, 0.6667, 0.1109], ["Ga", 0.8333, 0.1667, 0.1109], ["N", 0.1667, 0.6667, 0.1245], ["N", 0.3333, 1.0, 0.1245], ["N", 0.1667, 0.1667, 0.1245], ["N", 0.3333, 0.5, 0.1245], ["N", 0.5, 0.8333, 0.1245], ["N", 0.5, 0.3333, 0.1245], ["N", 0.6667, 0.6667, 0.1245], ["N", 0.8333, 1.0, 0.1245], ["N", 0.6667, 0.1667, 0.1245], ["N", 0.8333, 0.5, 0.1245], ["N", 0.0, 0.8333, 0.1245], ["N", 1.0, 0.3333, 0.1245], ["Ga", 0.1667, 0.6667, 0.1663], ["Ga", 0.3333, 1.0, 0.1663], ["Ga", 0.1667, 0.1667, 0.1663], ["Ga", 0.3333, 0.5, 0.1663], ["Ga", 0.5, 0.8333, 0.1663], ["Ga", 0.5, 0.3333, 0.1663], ["Ga", 0.6667, 0.6667, 0.1663], ["Ga", 0.8333, 1.0, 0.1663], ["Ga", 0.6667, 0.1667, 0.1663], ["Ga", 0.8333, 0.5, 0.1663], ["Ga", 0.0, 0.8333, 0.1663], ["Ga", 1.0, 0.3333, 0.1663], ["N", 0.0, 0.5, 0.18], ["N", 0.1667, 0.8333, 0.18], ["N", 0.0, 0.0, 0.18], ["N", 0.1667, 0.3333, 0.18], ["N", 0.3333, 0.6667, 0.18], ["N", 0.3333, 0.1667, 0.18], ["N", 0.5, 0.5, 0.18], ["N", 0.6667, 0.8333, 0.18], ["N", 0.5, 0.0, 0.18], ["N", 0.6667, 0.3333, 0.18], ["N", 0.8333, 0.6667, 0.18], ["N", 0.8333, 0.1667, 0.18], ["Ga", 0.0, 0.5, 0.2217], ["Ga", 0.1667, 0.8333, 0.2217], ["Ga", 0.0, 0.0, 0.2217], ["Ga", 0.1667, 0.3333, 0.2217], ["Ga", 0.3333, 0.6667, 0.2217], ["Ga", 0.3333, 0.1667, 0.2217], ["Ga", 0.5, 0.5, 0.2217], ["Ga", 0.6667, 0.8333, 0.2217], ["Ga", 0.5, 0.0, 0.2217], ["Ga", 0.6667, 0.3333, 0.2217], ["Ga", 0.8333, 0.6667, 0.2217], ["Ga", 0.8333, 0.1667, 0.2217], ["N", 0.1667, 0.6667, 0.2354], ["N", 0.3333, 1.0, 0.2354], ["N", 0.1667, 0.1667, 0.2354], ["N", 0.3333, 0.5, 0.2354], ["N", 0.5, 0.8333, 0.2354], ["N", 0.5, 0.3333, 0.2354], ["N", 0.6667, 0.6667, 0.2354], ["N", 0.8333, 1.0, 0.2354], ["N", 0.6667, 0.1667, 0.2354], ["N", 0.8333, 0.5, 0.2354], ["N", 0.0, 0.8333, 0.2354], ["N", 1.0, 0.3333, 0.2354], ["H", 0.3333, 1.0, 0.2572], ["H", 0.1667, 0.1667, 0.2572], ["H", 0.3333, 0.5, 0.2572], ["H", 0.5, 0.8333, 0.2572], ["H", 0.6667, 0.6667, 0.2572], ["H", 0.6667, 0.1667, 0.2572], ["H", 0.8333, 0.5, 0.2572], ["H", 0.0, 0.8333, 0.2572], ["H", 1.0, 0.3333, 0.2572], ["O", 0.1962, 0.0783, 0.7478], ["Hf", 0.8367, 0.0745, 0.7748], ["N", 0.6648, 0.6298, 0.8039], ["Hf", 0.3547, 0.7477, 0.7658], ["N", 0.3479, 0.6839, 0.9603], ["N", 0.7491, 0.4532, 0.7055], ["N", 0.4131, 0.732, 0.807], ["O", 0.3271, 0.6707, 0.6374], ["O", 0.1714, 0.3562, 0.9607], ["O", 0.1502, 0.1327, 0.6874], ["Hf", 0.8385, 0.4894, 0.6639], ["O", 0.1204, 0.3674, 0.8466], ["N", 0.5021, 0.6693, 0.9144], ["N", 0.8082, 0.3397, 0.8197], ["O", 0.6744, 0.5374, 0.9006], ["O", 0.8172, 0.6397, 0.6407], ["Mg", 0.949, 0.8369, 0.8428], ["O", 0.6586, 0.8359, 0.6388], ["O", 0.17, 0.8327, 0.6361], ["O", 0.025, 0.6377, 0.6809], ["Mg", 0.4098, 0.1861, 0.8328], ["Hf", 0.8237, 0.734, 0.77], ["Hf", 0.9922, 0.3454, 0.9306], ["O", 0.6999, 0.9801, 0.9128], ["Hf", 0.1835, 0.6831, 0.9403], ["O", 0.6182, 0.1155, 0.6944], ["Mg", 0.0153, 0.8514, 0.9375], ["Hf", 0.147, 0.9416, 0.78], ["Hf", 0.4844, 0.45, 0.875], ["Hf", 0.6869, 0.6768, 0.9291], ["Mg", 0.2615, 0.2645, 0.7637], ["N", 0.2741, 0.8627, 0.7837], ["Hf", 0.2032, 0.8526, 0.8852], ["O", 0.4521, 0.3772, 0.747], ["Hf", 0.1832, 0.4576, 0.7261], ["O", 0.5302, 0.88, 0.7423], ["Hf", 0.6106, 0.7565, 0.825], ["N", 0.7483, 0.8169, 0.8563], ["O", 0.5252, 0.0298, 0.6389], ["N", 0.8443, 0.9375, 0.7462], ["O", 0.0114, 0.18, 0.7956], ["O", 0.9101, 0.3977, 0.8978], ["Hf", 0.8172, 0.8106, 0.6626], ["Hf", 0.3522, 0.493, 0.9399], ["O", 0.1899, 0.0037, 0.9067], ["O", 0.5128, 0.9976, 0.961], ["O", 0.9843, 0.8594, 0.6898], ["O", 0.111, 0.2647, 0.7366], ["Hf", 0.5153, 0.8608, 0.9341], ["N", 0.4354, 0.5824, 0.8534], ["O", 0.5255, 0.5209, 0.9609], ["O", 0.3054, 0.3942, 0.8005], ["N", 0.4754, 0.0442, 0.8373], ["N", 0.0104, 0.8109, 0.7457], ["Hf", 0.6608, 0.8149, 0.7218], ["Hf", 0.0445, 0.6706, 0.7226], ["O", 0.1511, 0.8217, 0.9618], ["Hf", 0.6776, 0.0143, 0.6622], ["O", 0.244, 0.6928, 0.8558], ["O", 0.0054, 0.9975, 0.9621], ["N", 0.9771, 0.9512, 0.6374], ["Hf", 0.1767, 0.1675, 0.8931], ["Hf", 0.4527, 0.6343, 0.6648], ["Mg", 0.9333, 0.3392, 0.8581], ["O", 0.1885, 0.5164, 0.9148], ["O", 0.3325, 0.5585, 0.7542], ["Hf", 0.0314, 0.0046, 0.7227], ["O", 0.68, 0.8458, 0.9612], ["Hf", 0.1456, 0.9739, 0.6596], ["N", 0.6484, 0.6544, 0.7443], ["Hf", 0.5811, 0.4861, 0.7148], ["Hf", 0.4894, 0.1766, 0.664], ["O", 0.044, 0.7123, 0.9082], ["Hf", 0.4188, 0.9128, 0.7088], ["Hf", 0.8328, 0.9877, 0.8778], ["O", 0.8252, 0.1482, 0.6362], ["O", 0.3096, 0.2506, 0.8584], ["Mg", 0.9898, 0.3147, 0.6503], ["N", 0.2966, 0.4802, 0.6887], ["N", 0.0318, 0.0617, 0.86], ["O", 0.8328, 0.6837, 0.9583], ["O", 0.2477, 0.1262, 0.8045], ["N", 0.631, 0.6652, 0.6878], ["N", 0.2519, 0.7392, 0.7241], ["N", 0.6984, 0.973, 0.8054], ["Hf", 0.6794, 0.1216, 0.8281], ["O", 0.3319, 0.0021, 0.6859], ["O", 0.5041, 0.8317, 0.6846], ["Hf", 0.8547, 0.0239, 0.9425], ["O", 0.4643, 0.3211, 0.6857], ["O", 0.5701, 0.3778, 0.8443], ["O", 0.1502, 0.3098, 0.6368], ["O", 0.7944, 0.1355, 0.8611], ["O", 0.9624, 0.8644, 0.8012], ["O", 0.4513, 0.4869, 0.6389], ["Hf", 0.3251, 0.8543, 0.8248], ["Hf", 0.1382, 0.2008, 0.8278], ["N", 0.8584, 0.1954, 0.9591], ["N", 0.3412, 0.8113, 0.9082], ["Mg", 0.4907, 0.5286, 0.7742], ["O", 0.8926, 0.333, 0.6821], ["O", 0.7922, 0.9585, 0.6885], ["N", 0.322, 0.1572, 0.6402], ["O", 0.1637, 0.8771, 0.8451], ["O", 0.7989, 0.2269, 0.7595], ["O", 0.0025, 0.1718, 0.9128], ["O", 0.8572, 0.8621, 0.9149], ["Hf", 0.2671, 0.5265, 0.8211], ["O", 0.8496, 0.5548, 0.7817], ["Hf", 0.2858, 0.3075, 0.6662], ["Hf", 0.339, 0.6364, 0.8855], ["Hf", 0.9291, 0.4272, 0.7823], ["O", 0.9935, 0.4878, 0.6357], ["O", 0.1216, 0.5358, 0.7955], ["Mg", 0.8633, 0.5512, 0.8911], ["Mg", 0.1592, 0.6654, 0.6512], ["Hf", 0.805, 0.3137, 0.7186], ["N", 0.9961, 0.4715, 0.7366], ["Hf", 0.745, 0.5044, 0.8228], ["N", 0.3357, 0.3658, 0.9072], ["O", 0.0184, 0.5062, 0.9591], ["O", 0.667, 0.3303, 0.6406], ["O", 0.8753, 0.623, 0.8515]]}, "definitions": "The barrier for holes is the channel's valence edge less the insulator's, and that for electrons is the insulator's conduction edge less the channel's. By our own rule, the glass's valence edge passes over one filled level for every 20 anions, which in oxides usually puts it 0.2 to 0.7 eV under the highest, and with nitrogen can put it further. Its conduction edge passes over up to as many empty levels that are spread over fewer than ten atoms.", "run_times": ["r²SCAN and HSE06 on the channel's crystal (4 atoms): 11 s on 16 vCPUs (Intel Xeon).", "melt, quench and vibrations of the glass with PET-MAD, 6 runs (103 atoms): 2,665 to 5,043 s each on 4 vCPUs (AMD EPYC).", "r²SCAN relaxation of the glass in the DFT code, 6 runs (103 atoms): 160 to 564 s each on 16 vCPUs (AMD EPYC, Intel Xeon).", "levels of the glass in the DFT code, once with HSE06 and twice with dielectric-dependent PBE0, 6 runs (103 atoms): 505 to 885 s each on 16 vCPUs (AMD EPYC, Intel Xeon).", "melt and quench of the insulator on the channel with PET-MAD, 10 runs (291 atoms): 1,194 to 2,089 s each on 16 vCPUs (AMD EPYC).", "r²SCAN relaxation of the stack in the DFT code, 10 runs (381 atoms): 440 to 851 s each on 16 vCPUs (AMD EPYC, Intel Xeon)."]}